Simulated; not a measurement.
{"formula": "CuZnAuF6", "space_group": "C2/c", "property": "altermagnetism and spin splitting", "method": {"name": "r²SCAN", "program": "dft", "known_error": "Its classing of a given order agreed with a second analysis for all 137 antiferromagnets in our tests, so it is as sure as the calculated order and structure."}, "notes": ["In the calculated order, spins are opposed in all of the Au–Cu pairs at 3.75 Å and in none at 3.84 Å. The real crystal's pattern can be another.", "The values leave out spin–orbit coupling.", "The remaining notes are on the crystal's structure and ground state.", "r²SCAN can choose the wrong magnetic order, or give one to a crystal that really has none."], "caution": "The crystal's structure or ground state is in some doubt; see the notes after the results.", "values": {"is_altermagnet": false, "largest_spin_moment_within_a_sphere_μB": 0.74, "best_other_order_less_best_altermagnet_meV_per_magnetic_atom": -14}, "structure": {"cell": {"a": 5.656, "b": 8.712, "c": 9.724, "beta": 95.74}, "sites": [["Cu", "4e", 0, 0.3284, 0.25], ["Zn", "4e", 0, 0.6639, 0.25], ["Au", "4a", 0, 0, 0], ["F", "8f", 0.1078, 0.4883, 0.1415], ["F", "8f", 0.1301, 0.1796, 0.6275], ["F", "8f", 0.1527, 0.1737, 0.1471]], "relaxed_in": "r²SCAN", "starting_structure": "a calculated one from the Alexandria database"}, "ground_state": {"method": "r²SCAN", "program": "dft", "energy_above_hull_meV_per_atom": 81, "magnetic_order": "antiferromagnetic"}, "notes_on_the_results": {"notes": ["It isn't an altermagnet, since a translation takes one spin's atoms to the other's, which makes the two spins' bands the same at every k-point. Of the orders that were searched, the best altermagnet lies 14 meV per Cu or Au atom higher. That compares the best order of each sort on the structure and k-points of the search's rougher runs, and so leaves out what each gains by relaxing.", "The remaining notes are on the crystal's structure and ground state.", "The crystal's relaxation began in space group P-31c with 18 atoms in the primitive cell, and didn't keep that symmetry.", "Against the structure on which the magnetic orders were first compared, the lowest one's relaxation strains the crystal by up to 9.7% and shifts atoms by up to 0.33 Å.", "Without a U, the gap in r²SCAN of a compound with moments on an open d shell can be several times too narrow."]}}